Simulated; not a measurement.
{"formula": "Na3PS4", "space_group": "I-43m", "property": "relaxed structure and formation energy", "method": {"name": "r²SCAN", "program": "dft", "known_error": "On compounds other than oxides and halides in our tests, it missed measured formation enthalpies by 0.06 eV per atom and volumes by 1.6% on average. Its competing phases and elements may have used any of our builds. Put on one zero, their energies agreed within 0.13 meV per atom in nine of ten, but about one magnetic run in fifty ended in another state."}, "notes": ["A learned potential took the relaxation's first steps, and DFT finished it. No distortion of lower symmetry was looked for, except any that an order of spins or orbitals brings, so the crystal may be unstable against one.", "The hull is built from a list of measured and predicted phases of these elements, in the same method. Most of those were relaxed by a learned potential and then loosely by DFT, which in a few left the potential's cell as it was.", "The formation energy is relative to bcc Na, black P (measured enthalpies usually start from red P or else from white P, which lies higher) and orthorhombic S₈.", "The relaxed crystal is itself among the listed phases, one from the Materials Project.", "The gap in r²SCAN is typically 20 to 30% too narrow, by our tests."], "structure": {"cell": {"a": 6.977}, "sites": [["Na", "6b", 0, 0.5, 0.5], ["P", "2a", 0, 0, 0], ["S", "8c", 0.1705, 0.1705, 0.1705]], "relaxed_in": "r²SCAN", "before_relaxation": {"source": "a calculated one from the Open Quantum Materials Database", "space_group": "I-43m", "cell": {"a": 6.989}, "sites": [["Na", "6b", 0, 0.5, 0.5], ["P", "2a", 0, 0, 0], ["S", "8c", 0.1709, 0.1709, 0.1709]]}}, "values": {"formation_energy_eV_per_atom": -1.049, "energy_above_hull_meV_per_atom": 6, "cohesive_energy_eV_per_atom": 3.35, "band_gap_eV": 2.69, "gap_is_direct": true, "least_direct_gap_eV": 2.69, "density_g_per_cm3": 2.23, "volume_Å3_per_atom": 21.23, "magnetic_order": "none", "dimensions_of_bonding": 3, "is_polar": false, "nearest_neighbours_Å": {"P–S": 2.06, "Na–S": 2.85}, "neighbours": {"Na": "8 S (4 at 2.85 and 4 at 3.46 Å) [NaS₈ triangular dodecahedron]", "P": "4 S at 2.06 Å", "S": "1 P at 2.06 Å and 6 Na (3 at 2.85 and 3 at 3.46 Å)"}, "shortest_distances_of_other_pairs_Å": {"Na–Na": 3.49, "Na–P": 3.49}, "lowest_mixture_of_other_formulas": [{"formula": "Na4P2S6", "space_group": "C2/m", "share_of_atoms": 0.75, "formation_energy_eV_per_atom": -1.012, "structure_is_from": "the Materials Project"}, {"formula": "Na2S2", "space_group": "P6_3/mmc", "share_of_atoms": 0.25, "formation_energy_eV_per_atom": -1.007, "structure_is_from": "the Materials Project"}], "energy_above_that_mixture_meV_per_atom": -39}, "measured": ["Measured on Na3PS4 (P-421c): band gap 4.05 eV (powder, UV-vis diffuse reflectance).", "Measured: density 2.2 g/cm³ (cubic, approximate value).", "Measured on Na3PS4 (P-421c): volume 21.44 Å³/atom (300 K, diffraction)."], "notes_on_the_results": {"notes": ["Through its 8 S, Na shares faces with 4 Na, edges with 8 Na and 2 P, and corners with 8 Na and 4 P. Through its 4 S, P shares edges with 6 Na, and corners with 12 Na.", "The crystal lies 6 meV per atom above another structure of this formula, a measured one (COD 7229732) in space group P-42_1c. That structure has a formation energy of −1.055 eV per atom and 21.5 Å³ per atom, and is listed with 16 atoms in its primitive cell. On its own mesh of k-points, that structure's gap is 2.7 eV in r²SCAN.", "No moments survive from a start with parallel spins.", "The band gap is direct, at H."]}, "run_times": {"relaxation_and_ground_state": ["r²SCAN single point, 2 runs (8 atoms): 6 s (6×6×6 k-mesh) and 7 s (4×4×4 k-mesh, spin-polarised) on 4 vCPUs (AMD EPYC).", "r²SCAN relaxation (8 atoms, 4×4×4 k-mesh, 2 steps): 5 s on 4 vCPUs (AMD EPYC).", "r²SCAN single point with band energies, 3 runs (8 atoms, 4×4×4 k-mesh): from 6 s (bands at 11 k-points) to 8 s (bands at 32 k-points) on 4 vCPUs (AMD EPYC), summing to 20 s.", "Together these used 2.5 vCPU-minutes."]}}